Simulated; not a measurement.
{"formula": "SrAg2TeSe", "space_group": "P3m1", "property": "piezoelectric response", "method": {"name": "r²SCAN+rVV10, from the Berry phases and stresses of strained cells, the Born charges and the vibrations at Γ, at 0 K, with the response to a field in r²SCAN", "program": "dft", "known_error": "In our tests of r²SCAN on three crystals like wurtzite, d₃₃ was 2 to 20% from the measured one, and a soft crystal's coefficients, or those whose electrons' and atoms' parts largely cancel, can be much further off."}, "notes": ["The coefficients are the independent ones of one domain, in Voigt's notation, with x along a and y in the plane of a and b. e is for a held strain, and d for a free crystal. Both change sign in the inverted crystal.", "The values leave out spin–orbit coupling.", "The remaining notes are on the crystal's structure and ground state.", "r²SCAN+rVV10 puts Cu's and Ag's filled d levels too high, so such a compound's gap is typically 0.6 to 1.1 eV too narrow, and can close.", "With spin–orbit coupling a gap in r²SCAN+rVV10 is usually too narrow, so it needn't be nearer the real one than the gap without."], "values": {"largest_longitudinal_e_C_per_m2": 0.19, "largest_longitudinal_d_pC_per_N": 6.6, "largest_shear_d_pC_per_N": 12.6, "size_of_hydrostatic_d_pC_per_N": 1.8, "largest_longitudinal_g_mV_m_per_N": 53.6, "largest_thickness_coupling_k2_percent": 0.4, "largest_shear_thickness_coupling_k2_percent": 1.0, "largest_clamped_film_e31f_C_per_m2": 0.24, "largest_harvesting_figure_GPa": 0.45, "e_C_per_m2": {"e15": 0.05, "e22": -0.15, "e31": 0.09, "e33": 0.09}, "d_pC_per_N": {"d15": 9.9, "d22": -3.9, "d31": 0.5, "d33": 0.7}, "elastic_constants_GPa": {"C11": 77.4, "C12": 39.3, "C13": 36.5, "C33": 76.3, "C44": 5.0, "C14": 0.4}}, "structure": {"cell": {"a": 4.533, "c": 7.465}, "sites": [["Ag", "1a", 0, 0, 0], ["Ag", "1b", "1/3", "2/3", 0.2314], ["Sr", "1c", "2/3", "1/3", 0.6442], ["Te", "1a", 0, 0, 0.3792], ["Se", "1b", "1/3", "2/3", 0.8646]], "relaxed_in": "r²SCAN+rVV10", "starting_structure": "a calculated one from the Open Quantum Materials Database"}, "ground_state": {"method": "r²SCAN+rVV10", "program": "dft", "energy_above_hull_meV_per_atom": 82, "magnetic_order": "none"}, "notes_on_the_results": {"notes": ["The longitudinal e is largest in size along (x, y, z) = (0.00, −0.93, 0.36), at +0.19 C/m². Of that, +0.03 comes from the electrons with the atoms held, and +0.16 from the atoms' shifts, to which the vibration at 68 cm⁻¹ (51% Ag, 27% Sr and 21% Se, by kinetic energy) gives +0.26.", "A plate's most nearly longitudinal thickness vibration has a coupling k² of up to 0.4%, with the plate's normal along (x, y, z) = (0.00, −0.87, 0.50). Along it, the static permittivity with the cell held is 13.7, and the stiffness against stretching is 66 GPa. A shear thickness vibration's k² is up to 1.0%, with the normal along a. Its motion is along (x, y, z) = (0.00, 1.00, 0.03), with an e of 0.15 C/m² in size and a stiffness at zero field of 19.1 GPa. The static permittivity along that normal is 14.0.", "In a film that its substrate holds in the plane, the transverse coefficient e₃₁,f, which is the charge on its faces for a stretch in the plane, is up to 0.24 C/m² in size, with the film's normal along (x, y, z) = (0.00, −0.99, 0.14). With that normal, e₃₁,f is −0.24 C/m² for a stretch along (x, y, z) = (1.00, 0.00, 0.00), against −0.12 for one across that. Of the −0.24, −0.06 comes from the electrons with the atoms held, and −0.18 from the atoms' shifts, to which the vibration at 68 cm⁻¹ (51% Ag, 27% Sr and 21% Se, by kinetic energy) gives −0.33. The harvesting figure e₃₁,f²/ε is up to 0.45 GPa, with the normal along (x, y, z) = (0.00, −0.99, 0.14), where the film's relative permittivity is 14.0.", "In size, the largest longitudinal d is 6.6 pC/N, along (x, y, z) = (0.00, −0.89, 0.45). The largest voltage coefficient g of a plate with electrodes on its faces, which is d over the free crystal's permittivity, both along its normal, is 53.6 mV m/N, along (x, y, z) = (0.00, −0.88, 0.47). The largest shear coefficient of any cut is 12.6 pC/N in size, with the field along a, and the shear in a plane that contains the field. The hydrostatic coefficient, which is the polarisation that an equal pressure on all sides gives, is 1.8 pC/N in size. For a field along the polar axis, in whichever sense gives the larger result, the least of the three principal strain coefficients is 0.5 pC/N. That is no further from zero than its error of 0.8 pC/N, so its sign isn't settled."]}, "run_times": {"this_property": ["r²SCAN+rVV10 finite-difference Γ-point phonons with their ground state (5 atoms, 320 k-points): 59 s on 16 vCPUs (Intel Xeon).", "r²SCAN DFPT permittivity and Born charges with their ground state (5 atoms, 320 k-points, further k-points of its own for the field's response): 40 s on 16 vCPUs (Intel Xeon).", "r²SCAN+rVV10 single point with Berry-phase polarisation, 5 runs (5 atoms, 600 k-points): 26 to 53 s each on 4 vCPUs (Intel Xeon), summing to 3.8 min.", "Together these used 42 vCPU-minutes."]}}